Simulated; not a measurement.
{"formula": "TaMnCoAl", "space_group": "F-43m", "property": "piezoelectric response", "method": {"name": "r²SCAN, from the Berry phases and stresses of strained cells, the Born charges and the vibrations at Γ, at 0 K", "program": "dft", "known_error": "In our tests of r²SCAN on three crystals like wurtzite, d₃₃ was 2 to 20% from the measured one, and a soft crystal's coefficients, or those whose electrons' and atoms' parts largely cancel, can be much further off."}, "notes": ["The coefficients are the independent ones of one domain, in Voigt's notation, with x along a and y in the plane of a and b. e is for a held strain, and d for a free crystal. Both change sign in the inverted crystal.", "The values leave out spin–orbit coupling.", "The remaining notes are on the crystal's structure and ground state.", "r²SCAN puts the magnetic metals Cr, Fe and Co too low in energy beside many of their compounds, so one that has been made can seem unstable, most of all where that element is among its competing phases.", "In an intermetallic compound, boride, carbide or silicide of a transition metal, the gap in r²SCAN can be too wide as well as too narrow."], "structure": {"cell": {"a": 5.898}, "sites": [["Ta", "4a", 0, 0, 0], ["Mn", "4c", 0.25, 0.25, 0.25], ["Co", "4d", 0.75, 0.75, 0.75], ["Al", "4b", 0.5, 0.5, 0.5]], "relaxed_in": "r²SCAN", "starting_structure": "a calculated one from the Open Quantum Materials Database"}, "values": {"largest_longitudinal_e_C_per_m2": 0.69, "largest_longitudinal_d_pC_per_N": 2.3, "largest_shear_d_pC_per_N": 4.0, "size_of_hydrostatic_d_pC_per_N": 0.0, "largest_longitudinal_g_mV_m_per_N": 4.8, "largest_thickness_coupling_k2_percent": 0.2, "largest_shear_thickness_coupling_k2_percent": 0.5, "largest_clamped_film_e31f_C_per_m2": 0.63, "largest_harvesting_figure_GPa": 0.83, "e_C_per_m2": {"e14": -0.6}, "d_pC_per_N": {"d14": -4.0}, "elastic_constants_GPa": {"C11": 419, "C12": 134, "C44": 148}}, "ground_state": {"method": "r²SCAN", "program": "dft", "energy_above_hull_meV_per_atom": 59, "magnetic_order": "none"}, "notes_on_the_results": {"notes": ["The longitudinal e is largest in size along [111], at −0.69 C/m². Of that, −0.52 comes from the electrons with the atoms held, and −0.17 from the atoms' shifts, to which the vibration at 214 cm⁻¹ (42% Ta, 36% Co and 18% Mn, by kinetic energy) gives −0.12.", "A plate's most nearly longitudinal thickness vibration has a coupling k² of up to 0.2%, with the plate's normal along [111]. Along it, the static permittivity with the cell held is 54.1, and the stiffness against stretching is 426 GPa. A shear thickness vibration's k² is up to 0.5%, with the normal along [110]. Its motion is along (x, y, z) = (0.00, 0.00, 1.00), with an e of 0.60 C/m² in size and a stiffness at zero field of 148 GPa. The static permittivity along that normal is 54.1.", "In a film that its substrate holds in the plane, the transverse coefficient e₃₁,f, which is the charge on its faces for a stretch in the plane, is up to 0.63 C/m² in size, with the film's normal along (x, y, z) = (0.39, 0.39, 0.83). With that normal, e₃₁,f is +0.63 C/m² for a stretch along (x, y, z) = (0.71, −0.71, 0.00), against +0.10 for one across that. Of the +0.63, +0.48 comes from the electrons with the atoms held, and +0.15 from the atoms' shifts, to which the vibration at 214 cm⁻¹ (42% Ta, 36% Co and 18% Mn, by kinetic energy) gives +0.11. The harvesting figure e₃₁,f²/ε is up to 0.83 GPa, with the normal along (x, y, z) = (0.39, 0.39, 0.83), where the film's relative permittivity is 54.2.", "In size, the largest longitudinal d is 2.3 pC/N, along [111]. The largest voltage coefficient g of a plate with electrodes on its faces, which is d over the free crystal's permittivity, both along its normal, is 4.8 mV m/N, along [111]. The largest shear coefficient of any cut is 4.0 pC/N in size, with the field along [001], and the shear in the plane normal to the field. The crystal isn't polar, so an equal pressure on all sides gives no polarisation."]}, "run_times": {"this_property": ["r²SCAN DFPT Γ-point phonons, permittivity and Born charges with their ground state (4 atoms, 9×9×9 k-mesh, further k-points of its own for the field's response): 42 s on 4 vCPUs (Intel Xeon).", "r²SCAN single point with Berry-phase polarisation, 3 runs (4 atoms, 11×11×11 k-mesh): 8 to 17 s each on 4 vCPUs, summing to 36 s.", "Together these used 5.2 vCPU-minutes."]}}